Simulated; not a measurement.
{"formula": "BaCaGa4O8", "space_group": "Imm2", "property": "surface energy and band edges", "of": {"face": "(0 1 0)", "terminations": ["Ga2O3, with Ga2O3 at 1.51 Å beneath it as cut", "BaCaO2, with Ga2O3 at 1.54 Å beneath it as cut"]}, "method": {"name": "r²SCAN on a slab, with HSE06 for the band edges that are marked so", "program": "dft", "known_error": "In our tests on ten faces, ionisation energies were on average 0.4 eV off in HSE06 and 0.8 in r²SCAN, and up to 1.1 and 1.7 too low (MgO), and seven faces' affinities 0.3 and 0.4 eV off on average, and up to 0.9 and 1.2; the surface energy is untested."}, "notes": ["The band edges are the crystal's own, and leave out the face's states in the gap, which either side may hold.", "The cut breaks 7.1 Ba–O (2.91 to 3.02 Å), 7.1 Ca–O (2.38 to 2.44 Å) and 4.7 Ga–O (1.84 Å) bonds per nm², for the two new faces together.", "The slab's two sides differ, so its energy and stress are their means, and any pair of numbers is in the order of the terminations.", "The slab is bare and stoichiometric. A learned potential (PET-OMat) chose its cut and starting positions, from which r²SCAN relaxed it, with its middle held. A reconstruction may have been missed.", "The remaining notes are on the crystal's structure and ground state.", "The gap in r²SCAN is typically 20 to 30% too narrow, by our tests."], "structure": {"cell": {"a": 8.235, "b": 9.185, "c": 5.159}, "sites": [["Ba", "2a", 0, 0, 0], ["Ca", "2b", 0, 0.5, 0.4207], ["Ga", "8e", 0.2084, 0.3325, 0.9495], ["O", "4c", 0.1925, 0, 0.5633], ["O", "4d", 0, 0.3262, 0.0786], ["O", "8e", 0.2047, 0.3345, 0.5918]], "relaxed_in": "r²SCAN", "starting_structure": "a measured one from the Crystallography Open Database", "slab": {"atoms": 70, "thickness_A": 23.0, "surface_cell": {"a": 5.16, "b": 8.23, "gamma": 90.0}}}, "values": {"mean_surface_energy_J_per_m2": 1.36, "ionisation_energy_eV": [7.05, 5.26], "electron_affinity_eV": [3.21, 1.42], "ionisation_energy_hse06_eV": [7.76, 6.01], "electron_affinity_hse06_eV": [2.83, 1.08], "filled_surface_states_above_valence_top_eV": 0.5, "empty_surface_states_below_conduction_bottom_eV": 0.33, "mean_tensile_surface_stress_averaged_over_directions_N_per_m": -0.3, "outer_atoms_move_out_from_slab_middle_A": [{"O": 0.07, "Ga": -0.2}, {"O": 0.04, "Ca": -0.37, "Ba": -0.16}]}, "ground_state": {"method": "r²SCAN", "program": "dft", "energy_above_hull_meV_per_atom": 0, "magnetic_order": "none"}, "run_times": {"this_property": ["The learned potential PET-OMat, first guess at the structure, which DFT may not use (14 atoms): 10 s on 4 vCPUs (AMD EPYC).", "The learned potential PET-OMat, screening and relaxations of candidate slabs, 4 runs (at most 128 atoms): from 86 s (1 face) to 7.4 min (12 faces) on 16 vCPUs, summing to 12 min.", "r²SCAN single point, 13 runs (cell with vacuum): from 13 s (28 atoms, 12 k-points) to 59 s (84 atoms, 8 k-points) on 16 vCPUs (AMD EPYC), summing to 6.9 min.", "r²SCAN single point, 9 runs: from 15 s (14 atoms, 54 k-points) to 48 s (56 atoms, 3 k-points, cell with vacuum) on 4 vCPUs (AMD EPYC), summing to 4.3 min.", "r²SCAN relaxation in a fixed cell, 8 runs (cell with vacuum): from 24 s (28 atoms, 12 k-points, 6 steps) to 76 s (84 atoms, 8 k-points, 6 steps) on 16 vCPUs (AMD EPYC), summing to 6.1 min.", "r²SCAN single point with band energies, 4 runs (cell with vacuum): from 57 s (42 atoms, 12 k-points, bands at 29 k-points) to 1.8 min (84 atoms, 8 k-points, bands at 18 k-points) on 16 vCPUs (AMD EPYC), summing to 5.8 min.", "r²SCAN single point with band energies, 2 runs (14 atoms, bands at 1 k-point): 11 s (32 k-points) and 13 s (45 k-points) on 4 vCPUs (AMD EPYC).", "HSE06 single point with band energies (14 atoms, 32 k-points, bands at 1 k-point): 25 s on 16 vCPUs (Intel Xeon).", "HSE06 single point, 4 runs (cell with vacuum): from 4.9 min (28 atoms, 6 k-points) to 15 min (56 atoms, 3 k-points) on 16 vCPUs (AMD EPYC), summing to 40 min.", "Together these used 19 vCPU-hours.", "These runs were for 6 cuts of its faces together."]}}